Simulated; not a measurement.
{"formula": "NbCr2", "space_group": "Fd-3m", "property": "electric field gradients and quadrupole couplings", "method": {"name": "r²SCAN", "program": "dft", "known_error": "In our tests on 74 crystals, 83 quadrupole couplings of various elements lay typically 10% from the measured ones, and within 25% four times in five, though small ones can be far off."}, "notes": ["The gradients are for atoms at rest. Vzz is the tensor's principal value of largest size. A coupling is the size of eQVzz/h, for the isotope's tabulated quadrupole moment Q (Stone, IAEA, INDC(NDS)-0833, 2021).", "The remaining notes are on the crystal's structure and ground state.", "r²SCAN puts the magnetic metals Cr, Fe and Co too low in energy beside many of their compounds, so one that has been made can seem unstable, most of all where that element is among its competing phases."], "values": {"sites": {"Nb": {"Vzz_1e21_V_per_m2": 0.0}, "Cr": {"Vzz_1e21_V_per_m2": -1.75, "asymmetry": 0.0, "Vzz_axis": "along ⟨111⟩", "isotope": "53Cr", "quadrupole_coupling_size_MHz": 6.33, "highest_NQR_line_MHz": 3.17}}}, "structure": {"origin_choice": 2, "cell": {"a": 6.914}, "sites": [["Nb", "8a", 0.125, 0.125, 0.125], ["Cr", "16d", 0.5, 0.5, 0.5]], "relaxed_in": "r²SCAN", "starting_structure": "a measured one from the Crystallography Open Database"}, "ground_state": {"method": "r²SCAN", "program": "dft", "energy_above_hull_meV_per_atom": 151, "magnetic_order": "none"}, "notes_on_the_results": {"notes": ["By Löwdin's projections, Cr's d orbitals hold 5.22 electrons, and dxy + dx²−y² − (dxz + dyz)/2 − dz² is −0.05, with z along the axis of Vzz. These counts move charge from anions to cations, so they compare only between sites with like neighbours, and to about 0.03 electron. A positive imbalance makes Vzz more positive, but uneven p orbitals, which aren't counted, often outweigh it."]}, "run_times": {"this_property": ["r²SCAN single point with electric field gradients, 2 runs (6 atoms): 16 s (13×13×13 k-mesh) and 24 s (17×17×17 k-mesh) on 4 vCPUs (Intel Xeon).", "r²SCAN single point (6 atoms, 10×10×10 k-mesh): 3 s on 4 vCPUs (AMD EPYC).", "Together these used 2.9 vCPU-minutes."]}}